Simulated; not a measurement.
{"formula": "MgGeF6", "space_group": "R-3", "property": "infrared spectrum", "method": {"name": "r²SCAN, from the harmonic vibrations at Γ and the Born charges", "program": "dft", "known_error": "In our tests of r²SCAN on 200 measured infrared and Raman lines of 41 crystals, half of the frequencies were within 1.6% and nine in ten within 7%, soft ones worst, but no intensity was compared with a measurement."}, "notes": ["By symmetry, the optical modes are 3Ag + 3Eg, seen in Raman spectra alone; and 4Au + 4Eu, seen in infrared spectra alone.", "Only a few kinds of bond are examined in naming a mode's motion, so it may also stretch others.", "The lines are at their harmonic, transverse frequencies. Stability away from Γ wasn't calculated. Intensities are areas, averaged over directions and for a mole of the formula as it's written. A relative one has the largest as 100, and is null where symmetry forbids the line. Brackets give the direction of the field that is absorbed. Only the main shares of the kinetic energy are given.", "The remaining notes are on the crystal's structure and ground state.", "The gap of a halide in r²SCAN is typically 25 to 35% too narrow, by our tests."], "values": {"infrared_active_lines": 8, "strongest_line_cm-1": 621, "its_intensity_km_per_mol": 684, "total_intensity_km_per_mol": 2116, "highest_polar_longitudinal_frequency_cm-1": 715, "lines": [{"frequency_cm-1": 119, "symmetry": "Eg", "relative_intensity": null, "raman_active": true, "kinetic_energy": "F 100%"}, {"frequency_cm-1": 179, "symmetry": "Ag", "relative_intensity": null, "raman_active": true, "kinetic_energy": "F 100%"}, {"frequency_cm-1": 210, "symmetry": "Eu (⊥ c)", "relative_intensity": 5, "raman_active": false, "kinetic_energy": "F 96%"}, {"frequency_cm-1": 231, "symmetry": "Au (∥ c)", "relative_intensity": 9, "raman_active": false, "kinetic_energy": "F 82%, Mg 18%"}, {"frequency_cm-1": 277, "symmetry": "Eu (⊥ c)", "relative_intensity": 65, "raman_active": false, "kinetic_energy": "F 46%, Mg 35%, Ge 19%"}, {"frequency_cm-1": 280, "symmetry": "Au (∥ c)", "relative_intensity": 38, "raman_active": false, "kinetic_energy": "F 69%, Ge 19%"}, {"frequency_cm-1": 331, "symmetry": "Ag", "relative_intensity": null, "raman_active": true, "kinetic_energy": "F 100%"}, {"frequency_cm-1": 344, "symmetry": "Eg", "relative_intensity": null, "raman_active": true, "kinetic_energy": "F 100%"}, {"frequency_cm-1": 403, "symmetry": "Eu (⊥ c)", "relative_intensity": 34, "raman_active": false, "kinetic_energy": "Mg 48%, Ge 29%, F 22%"}, {"frequency_cm-1": 405, "symmetry": "Au (∥ c)", "relative_intensity": 3, "raman_active": false, "kinetic_energy": "Mg 57%, Ge 27%, F 15%"}, {"frequency_cm-1": 497, "symmetry": "Eg", "relative_intensity": null, "raman_active": true, "kinetic_energy": "F 100%", "motion": "stretches Ge–F"}, {"frequency_cm-1": 618, "symmetry": "Au (∥ c)", "relative_intensity": 56, "raman_active": false, "kinetic_energy": "F 80%, Ge 20%", "motion": "stretches Ge–F"}, {"frequency_cm-1": 621, "symmetry": "Eu (⊥ c)", "relative_intensity": 100, "raman_active": false, "kinetic_energy": "F 81%, Ge 17%", "motion": "stretches Ge–F"}, {"frequency_cm-1": 673, "symmetry": "Ag", "relative_intensity": null, "raman_active": true, "kinetic_energy": "F 100%", "motion": "stretches Ge–F"}]}, "structure": {"cell": {"a": 5.01, "c": 13.119}, "sites": [["Mg", "3a", 0, 0, 0], ["Ge", "3b", 0, 0, 0.5], ["F", "18f", 0.0183, 0.4027, 0.2458]], "relaxed_in": "r²SCAN", "starting_structure": "a calculated one, made by putting other elements into a structure from the Materials Project or the Crystallography Open Database and relaxing it with the learned potential PET-OMat"}, "ground_state": {"method": "r²SCAN", "program": "dft", "energy_above_hull_meV_per_atom": 0, "magnetic_order": "none"}, "notes_on_the_results": {"notes": ["The Born charges, as means over directions and each element's atoms, are 2.20 for Mg, 3.60 for Ge and −0.97 for F. A line's dipole needn't follow from the mean Born charges, since their principal values run from −1.52 to −0.67 for F."]}, "run_times": {"this_property": ["r²SCAN DFPT Γ-point phonons, permittivity and Born charges with their ground state (8 atoms, 98 k-points, further k-points of its own for the field's response): 11 s on 16 vCPUs (AMD EPYC)."]}}